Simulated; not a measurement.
{"formula": "W2(PO4)3", "space_group": "P2_1/c", "property": "magnetic ground state among collinear orders", "method": {"name": "r²SCAN+U (U = 3 eV on W)", "program": "dft", "known_error": "On oxides and halides with a U in our tests, it told rightly whether a magnet has a net moment or is an antiferromagnet in 158 of 184, missed measured ordered moments by 0.3 μB on average, and gave an order to 10 of 11 that really have none. Its competing phases and elements may have used any of our builds. Put on one zero, their energies agreed within 0.13 meV per atom in nine of ten, but about one magnetic run in fifty ended in another state."}, "notes": ["The moments are spins alone, and a site's is that within a sphere whose radius is about 0.4 of its atom's shortest bond. That holds only a third to three quarters of a 4d or 5d ion's spin.", "A label such as W1 counts that element's sites, in the structure's order.", "The values with spin–orbit coupling rest on a further run, with no atom moved and the spins started along c. All the others leave it out.", "The gap in r²SCAN+U may be too narrow, but a U on Mo or W can also open a gap in a crystal that is really a metal.", "The magnetic orders were compared without spin–orbit coupling, which is strong on W, and can change which is lowest."], "caution": "Some of these results are doubtful; see the notes after them.", "structure": {"cell": {"a": 8.554, "b": 8.767, "c": 14.642, "beta": 125.19}, "sites": [["W", "4e", 0.1285, 0.0353, 0.3793], ["W", "4e", 0.3681, 0.0379, 0.1202], ["P", "4e", 0.039, 0.7497, 0.507], ["P", "4e", 0.2495, 0.1163, 0.8537], ["P", "4e", 0.4622, 0.6145, 0.8563], ["O", "4e", 0.0218, 0.6896, 0.0989], ["O", "4e", 0.0212, 0.6315, 0.9281], ["O", "4e", 0.0776, 0.0114, 0.7797], ["O", "4e", 0.134, 0.1378, 0.0656], ["O", "4e", 0.2091, 0.2169, 0.3244], ["O", "4e", 0.2212, 0.6564, 0.5596], ["O", "4e", 0.3033, 0.6154, 0.8744], ["O", "4e", 0.3316, 0.085, 0.9757], ["O", "4e", 0.3454, 0.0704, 0.5388], ["O", "4e", 0.4064, 0.0685, 0.8361], ["O", "4e", 0.4136, 0.0028, 0.2653], ["O", "4e", 0.4799, 0.728, 0.3166]], "relaxed_in": "r²SCAN+U (U = 3 eV on W)", "starting_structure": "a calculated one from the Alexandria database"}, "values": {"magnetic_order": "antiferromagnetic", "kind_of_order_is_decided_in_this_method": true, "net_moment_μB_per_formula_unit": 0.0, "site_moments_μB": {"W1": [0.95, -0.95], "W2": [0.44, -0.44]}, "with_spin_orbit": {"sizes_of_spin_moments_μB": {"W": {"from": 0.42, "to": 0.93}}}, "without_it_on_the_same_k_points": {"sizes_of_spin_moments_μB": {"W": {"from": 0.44, "to": 0.95}}}, "list_of_orders": [{"order": "the ground state's order (spins opposed in all of the W1–W2 pairs at 4.72 Å, all of the W2–W2 pairs at 5.20 Å and none of the W1–W2 pairs at 5.25 Å)", "energy_meV_per_magnetic_atom": -0.7}, {"order": "spins opposed in all of the W1–W2 pairs at 4.72 Å, half of the W2–W2 pairs at 5.20 Å and all of the W1–W2 pairs at 5.25 Å", "energy_meV_per_magnetic_atom": -0.4}, {"order": "spins opposed in all of the W1–W2 pairs at 4.72 Å, half of the W2–W2 pairs at 5.20 Å and none of the W1–W2 pairs at 5.25 Å", "energy_meV_per_magnetic_atom": -0.3}, {"order": "parallel spins", "energy_meV_per_magnetic_atom": 0}]}, "ground_state": {"method": "r²SCAN+U", "program": "dft", "energy_above_hull_meV_per_atom": 2}, "notes_on_the_results": {"notes": ["By their coarse meshes of k-points, the list's energies can be several meV off.", "The lowest orders that were compared lie within 1 meV per magnetic atom of each other, so in this method the crystal would order only below about 10 K, if at all, unless other pairs of spins couple more strongly.", "Spins are opposed in all of the W1–W2 pairs at 4.72 Å and in all of the W1–W1 pairs at 5.16 Å. The spins form (001) layers 2.9 to 3.1 Å apart, two up and two down.", "This is the lowest state found from 54 collinear starts. The list's distances and energies, per W, are from rougher runs with fewer k-points, on the structure relaxed from parallel spins. With the full k-points, and relaxed only where that promised a gain, this state lies 0.7 meV per W below parallel spins. Relaxing this order promised next to no gain, so its structure is the one to which the parallel start relaxed. The list leaves out further states, from −0.2 up.", "The electrons with a U may settle in several states, and this is the lowest that a search found in this cell."]}}